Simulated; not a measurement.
{"formula": "YbMn6Ge6", "space_group": "Amm2", "property": "magnetic ground state among collinear orders", "method": {"name": "r²SCAN", "program": "dft", "known_error": "On metals of V to Ni other than oxides and halides in our tests, it told rightly whether a magnet has a net moment or is an antiferromagnet in 82 of 96, made strong magnets' net moments 14% too large on average, and gave moments to 13 of 22 that have no magnetic order."}, "notes": ["The moments are spins alone, and a site's is that within a sphere whose radius is about 0.4 of its atom's shortest bond.", "A label such as Mn1 counts that element's sites, in the structure's order.", "The values with spin–orbit coupling rest on a further run, with no atom moved and the spins started along c. All the others leave it out.", "r²SCAN binds trivalent Yb too weakly, by about 0.6 eV for each Yb atom beyond its usual error, and divalent YbCl₂ by 0.4, in our tests against measurement. It also puts Yb's filled 4f levels too high, which narrows the gap of a compound of divalent Yb or closes it.", "Plain r²SCAN's moments in the antiferromagnetic metals that we tested were about right where the measured ones are large, but 1 to 2 μB too high where those are about 2 μB or less. Plain r²SCAN also gives moments, small or large, to many metals that have no magnetic order.", "r²SCAN's large moments on Mn made several metals' volumes over 5% too large in our tests."], "caution": "Some of these results are doubtful; see the notes after them.", "structure": {"cell": {"a": 8.126, "b": 5.386, "c": 9.246}, "sites": [["Yb", "2a", 0, 0, 0], ["Mn", "4c", 0.2587, 0, 0.4988], ["Mn", "8f", 0.248, 0.2492, 0.2505], ["Ge", "2a", 0, 0, 0.3359], ["Ge", "2a", 0, 0, 0.661], ["Ge", "2b", 0.5, 0, 0.3211], ["Ge", "2b", 0.5, 0, 0.6745], ["Ge", "4c", 0.3458, 0, 0.0053]], "relaxed_in": "r²SCAN", "starting_structure": "a calculated one from the Materials Project"}, "values": {"magnetic_order": "antiferromagnetic", "kind_of_order_is_decided_in_this_method": true, "net_moment_μB_per_formula_unit": 0.0, "site_moments_μB": {"Mn1": [3.34, -3.34], "Mn2": [3.15, -3.15], "Ge1": [0.07, -0.07], "Ge2": [0.13, -0.13], "Ge3": [0.07, -0.07], "Ge4": [0.15, -0.15], "Ge5": [0.04, -0.04]}, "with_spin_orbit": {"sizes_of_spin_moments_μB": {"Mn": {"from": 3.15, "to": 3.33}}}, "without_it_on_the_same_k_points": {"sizes_of_spin_moments_μB": {"Mn": {"from": 3.15, "to": 3.33}}}, "list_of_orders": [{"order": "the ground state's order (spins opposed in 1/3 of the Mn–Mn pairs at 2.68 Å, none at 4.04 Å and none at 4.09 Å)", "energy_meV_per_magnetic_atom": -48}, {"order": "parallel spins", "energy_meV_per_magnetic_atom": 0}, {"order": "spins opposed in none of the Mn–Mn pairs at 2.68 Å, all at 4.04 Å and none at 4.09 Å", "energy_meV_per_magnetic_atom": 3.4}, {"order": "spins opposed in none of the Mn–Mn pairs at 2.68 Å, none at 4.04 Å and all at 4.09 Å", "energy_meV_per_magnetic_atom": 8.4}]}, "ground_state": {"method": "r²SCAN", "program": "dft", "energy_above_hull_meV_per_atom": 50}, "notes_on_the_results": {"notes": ["By their coarse meshes of k-points, the list's energies can be several meV off.", "The crystal's structure is within 0.1 Å of space group Cmmm.", "The crystal's relaxation began in space group P6/mmm with 13 atoms in the primitive cell, and didn't keep that symmetry.", "Spins are opposed in all of the Mn1–Mn2 pairs at 2.66 Å and in none of the Mn2–Mn2 pairs at 2.68 Å. The spins form (001) layers 2.3 Å apart, two up and two down. In the usual hexagonal axes of the undistorted crystal, they are (100) layers.", "This is the lowest state found from 28 collinear starts. The list's distances and energies, per Mn, are from rougher runs with fewer k-points, on one structure close to the final one. With the two compared states relaxed and with the full k-points, this state lies 16.6 meV per Mn below parallel spins. The list leaves out further states, from +19.3 up.", "Spin–orbit coupling takes the ground state's density of states at the Fermi level from 0.40 to 0.71 per eV per atom. So large a change may come from a sharp peak, and is then unreliable."]}}